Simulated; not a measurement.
{"formula": "CuGa2AsSe2", "space_group": "I-4m2", "property": "point defect", "of": {"defect": "O on As's site"}, "method": {"name": "r²SCAN supercell at one k-point, searched from several starting structures in PBEsol, corrected for its size, and set against HSE06's band edges", "program": "VASP 6.6.1, with our DFT code for the band edges and the permittivity, and pydefect 0.10.1 for the correction", "known_error": "Twenty donors' levels were 0.15 eV from measured ones on average, but the seven deeper than 0.1 eV were 0.4 off and the worst 1.4; formation energies were 0.5 eV off for Schottky and Frenkel pairs, nearly all in halides, and a like calculation of neutral oxygen vacancies was 0.8 eV off."}, "notes": ["Charges from +1 to −3 were calculated, in a supercell of 54 atoms whose images lie 11.9 Å apart. There, at one mean-value k-point, away from Γ, VASP relaxed 15 defect structures with PBEsol, and then, with r²SCAN, the best at each charge that the defect held. A relaxation stops, often at its first step in the second functional, once it is predicted to gain under 4 meV more in the first or 8 meV in the second, and that gain is counted. One that runs out of steps may have up to 50 meV left. The size correction (after Kumagai and Oba) uses a static permittivity of 11.2 to 12.2 by axis, from our DFT code's perturbation theory with r²SCAN. That functional gives this crystal a direct gap of only 0.19 eV, so the permittivity is a rough one, from a coarse k-mesh that avoids the points of high symmetry.", "O₂ is taken as no richer than at 1000 K and 1 bar, and all else is at 0 K.", "The remaining notes are on the crystal's structure and ground state.", "r²SCAN puts Cu's and Ag's filled d levels too high, so such a compound's gap is typically 0.6 to 1.1 eV too narrow, and can close."], "caution": "Some of these results are doubtful; see the notes after them.", "values": {"host_band_gap_eV": 0.89, "stable_charges": null, "transition_levels": [{"charges": "0/-1", "above_valence_band_eV": null, "below_conduction_band_eV": null}], "formation_energy_with_fermi_level_at_valence_band_top_eV": {"0": null, "-1": 2.73, "-2": 4.6}, "formation_energy_with_fermi_level_in_mid_gap_eV": null, "growth_for_these_energies": {"favours_the_defect": "most", "chemical_potentials_from_elements_at_0_K_eV": {"O": -3.16, "As": -0.43}, "in_equilibrium_with": ["the phases into which the crystal would decompose, in its place", "elemental Cu", "solid CuGaSe₂ from the Materials Project", "solid Ga₂O₃ from the Materials Project", "solid GaSe from the Materials Project"]}}, "structure": {"cell": {"a": 3.963, "c": 16.921}, "sites": [["Cu", "2a", 0, 0, 0], ["Ga", "4e", 0, 0, 0.3337], ["As", "2c", 0, 0.5, 0.25], ["Se", "4f", 0, 0.5, 0.5803]], "relaxed_in": "r²SCAN", "starting_structure": "a calculated one, made by putting other elements into a structure from the Materials Project or the Crystallography Open Database and relaxing it with the learned potential PET-OMat"}, "ground_state": {"method": "r²SCAN", "program": "our DFT code", "energy_above_hull_meV_per_atom": 12, "magnetic_order": "none"}, "notes_on_the_results": {"notes": ["Aligned by the mean electrostatic potential, HSE06's valence-band top lies 0.51 eV below r²SCAN's, and its conduction-band bottom 0.19 eV above r²SCAN's, whose gap is 0.19 eV with the supercell's settings. Unless it is said below, a deep level stays put while those edges move, so its depth changes by that edge's shift.", "It isn't known whether the defect can turn positive.", "At a charge of −1, it has 3 Ga at 1.91 to 2.33 Å, where As had 4 Ga at 2.44 Å (of which 1 Ga is now 2.76 Å away), and lies 0.7 Å off the site, and 2 Ga atoms have moved 0.6 to 0.7 Å off their sites.", "At a charge of +1 it or the atoms near it can rearrange, but the best such structure that was found seems to miss being stable by 0.15 eV (which isn't settled) where it comes nearest: it has 4 Ga at 2.15 to 2.21 Å, where As had 4 Ga at 2.44 Å.", "These energies put the crystal 12 meV per atom above its competing phases of other formulas, which is within the functional's error, so it is taken as level with them, which narrows the chemical potentials' range or fixes them.", "This method gives each carrier all of its band edge's move from r²SCAN to HSE06, or none of it, though a carrier may really take a part. Carriers in a wide orbital are given all of it, which raises the calculated state by 1.0 eV at a charge of +1 and 0.2 eV at −2, and may be too much. So the energy at a charge of +1 turns on that, and isn't settled. That leaves the list of stable charges and the level (0/−1) unsettled.", "The charge +1 would be stable if its energy weren't taken to move with the valence-band top from r²SCAN to HSE06. In our runs HSE06 gave about two thirds of such defects a positive charge, so any level near that band may be wrong, and +1 may be stable. The hole at a charge of 0 may then be deep, so that charge's energy and levels aren't settled. That charge may be the lowest in mid-gap, so the energy there isn't settled.", "These numbers aren't settled, and are only for information. The charges that came out stable are 0 and −1. With the Fermi level at the valence-band top, the formation energy came out at 2.83 eV at a charge of +1 and 2.68 eV at 0. Counted from the valence-band top, the runs put the level (0/−1) at 0.05 eV. In mid-gap the formation energy came out at 2.29 eV.", "With the Fermi level at the valence-band top, the formation energy is 5.90 eV at a charge of −3. By these runs that charge is never stable, and in a larger cell the defect may not keep it.", "At a charge of −2, where it isn't stable, the last carriers may be the band's own, which only so small a cell holds near the defect. Only the nearest neighbours are listed, so longer bonds may be left out."]}, "run_times": {"this_property": ["Our DFT code, r²SCAN single point (6 atoms, 64 k-points): 6 s on 4 vCPUs (AMD EPYC).", "Our DFT code, HSE06 single point with band energies, 2 runs (6 atoms, 147 k-points): 45 s (bands at 1 k-point) and 72 s (bands at 3 k-points) on 16 vCPUs (AMD EPYC).", "Our DFT code, HSE06 single point (6 atoms, 147 k-points): 40 s on 16 vCPUs (AMD EPYC).", "Our DFT code, r²SCAN single point with band energies (6 atoms, 144 k-points, bands at 4 k-points): 8 s on 4 vCPUs (AMD EPYC).", "Our DFT code, r²SCAN DFPT permittivity and Born charges with their ground state (6 atoms, 64 k-points): 4.4 min on 4 vCPUs (AMD EPYC).", "Our DFT code, r²SCAN DFPT Γ-point phonons with their ground state (6 atoms, 64 k-points): 14 min on 4 vCPUs (AMD EPYC).", "pydefect, finite-size charge corrections, 16 runs: 2 to 3 s each on 4 vCPUs, summing to 33 s.", "Its runs, timed or not, include those on the perfect crystal, and any on an element, but not those behind its hull of competing phases."]}}